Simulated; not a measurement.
{"formula": "KCuFeS2", "space_group": "I-4m2", "property": "Bader charges", "method": {"name": "r²SCAN, with Bader's analysis of the density", "program": "our DFT code", "known_error": "In our tests on over 100 crystals, our DFT code's and VASP's mean charges of an element differed by 0.01 e in the median, and by about 0.3 e at most, in perchlorates, where our DFT code's match a calculation with all the electrons."}, "notes": ["A Bader charge is not an oxidation state: in a salt it's usually smaller, and in an alloy it also counts how the atoms share the space.", "Our own script averages the atoms' charges, and gives any maximum of the density on a bond between two like atoms of a non-metal or metalloid to those atoms.", "The remaining notes are on the crystal's structure and ground state.", "r²SCAN's large moments can open a gap in a chalcogenide or pnictide of Fe, Co or Ni that is really a metal, as FeSe is, though a real gap may also be over twice as wide.", "r²SCAN can choose the wrong magnetic order, or give one to a crystal that really has none."], "caution": "The crystal's structure or ground state is in some doubt; see the notes after the results.", "values": {"mean_charges_e": {"K": 0.83, "Cu": 0.44, "Fe": 0.94, "S": -1.11}, "mean_basin_volumes_Å3": {"K": 20.7, "Cu": 13.0, "Fe": 12.2, "S": 26.6}}, "structure": {"cell": {"a": 3.897, "c": 13.057}, "sites": [["K", "2a", 0, 0, 0], ["Cu", "2c", 0, 0.5, 0.25], ["Fe", "2d", 0, 0.5, 0.75], ["S", "4e", 0, 0, 0.3514]], "relaxed_in": "r²SCAN", "starting_structure": "a calculated one from the Alexandria database"}, "ground_state": {"method": "r²SCAN", "program": "our DFT code", "energy_above_hull_meV_per_atom": 50, "magnetic_order": "antiferromagnetic"}, "notes_on_the_results": {"notes": ["The remaining notes are on the crystal's structure and ground state.", "In its magnetic order, a distortion strains the crystal by up to 0.3%, which is averaged out in the structure that is given."]}, "run_times": {"this_property": ["Our DFT code, r²SCAN single point with Bader charges (10 atoms, 288 k-points, spin-polarised): 2.0 min on 16 vCPUs (Intel Xeon)."]}}